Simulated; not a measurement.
{"formula": "Rb2TcCl6", "space_group": "I4/mmm", "property": "altermagnetism and spin splitting", "method": {"name": "r²SCAN+rVV10", "program": "dft", "known_error": "Its classing of a given order agreed with a second analysis for all 137 antiferromagnets in our tests, so it is as sure as the calculated order and structure."}, "notes": ["The remaining notes are on the crystal's structure and ground state.", "Without a U, the gap in r²SCAN+rVV10 of a compound with moments on an open d shell can be several times too narrow.", "r²SCAN+rVV10 can choose the wrong magnetic order, or give one to a crystal that really has none."], "structure": {"cell": {"a": 6.977, "c": 9.846}, "sites": [["Rb", "4d", 0, 0.5, 0.25], ["Tc", "2a", 0, 0, 0], ["Cl", "4e", 0, 0, 0.2398], ["Cl", "8h", 0.2393, 0.2393, 0]], "relaxed_in": "r²SCAN+rVV10", "starting_structure": "a calculated one from the Open Quantum Materials Database"}, "values": {"is_altermagnet": false, "largest_spin_moment_within_a_sphere_μB": 2.06}, "ground_state": {"method": "r²SCAN+rVV10", "program": "dft", "energy_above_hull_meV_per_atom": 0, "magnetic_order": "antiferromagnetic"}, "notes_on_the_results": {"notes": ["In the calculated order, spins are opposed in 2/3 of the Tc–Tc pairs at 6.97 Å and in none at 9.85 Å. The real crystal's pattern can be another.", "It isn't an altermagnet, since a translation takes one spin's atoms to the other's, which makes the two spins' bands the same at every k-point. None of the orders that were searched is one.", "The remaining notes are on the crystal's structure and ground state.", "The crystal's structure is within 0.1 Å of space group Fm-3m.", "The crystal's relaxation began in space group I4/m with 9 atoms in the primitive cell, and ended within 0.03 Å of the higher symmetry of space group I4/mmm."]}}